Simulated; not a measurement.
{"formula": "Pd2CuZn5", "space_group": "I4/mmm", "property": "relaxed structure and formation energy", "method": {"name": "r²SCAN", "program": "dft", "known_error": "On alloys and other crystals with few anions or none in our tests, it missed measured formation enthalpies by 0.05 eV per atom and volumes by 1.5% on average. Its competing phases and elements may have used any of our builds. Put on one zero, their energies agreed within 0.13 meV per atom in nine of ten, but about one magnetic run in fifty ended in another state."}, "notes": ["The hull is built from a list of measured and predicted phases of these elements, in the same method. Most of those were relaxed by a learned potential and then loosely by DFT, which in a few left the potential's cell as it was.", "In our tests the cohesive energies of 22 transition metals missed by 0.4 eV per atom on average, and a compound carries its elements' errors in proportion.", "The states at the Fermi level are averaged over about 0.1 eV.", "A label such as Zn1 counts that element's sites, in the structure's order.", "The formation energy is relative to fcc Pd (ferromagnetic in r²SCAN, unlike the real metal; the moments lower that metal by about 10 meV per Pd atom), fcc Cu and hcp Zn.", "Our list of phases has no other structure of this formula, so none was compared."], "structure": {"cell": {"a": 4.322, "c": 11.651}, "sites": [["Pd", "4e", 0, 0, 0.2507], ["Cu", "2a", 0, 0, 0], ["Zn", "2b", 0, 0, 0.5], ["Zn", "8g", 0, 0.5, 0.1229]], "relaxed_in": "r²SCAN", "before_relaxation": {"source": "a calculated one from the Alexandria database", "space_group": "I4/mmm", "cell": {"a": 4.302, "c": 12.315}, "sites": [["Pd", "4e", 0, 0, 0.2498], ["Cu", "2a", 0, 0, 0], ["Zn", "2b", 0, 0, 0.5], ["Zn", "8g", 0, 0.5, 0.1236]]}}, "values": {"formation_energy_eV_per_atom": -0.313, "energy_above_hull_meV_per_atom": 53, "cohesive_energy_eV_per_atom": 2.74, "band_gap_eV": 0.0, "states_at_fermi_level_per_eV_per_atom": 0.28, "unenhanced_sommerfeld_coefficient_mJ_per_K2_per_mol_of_atoms": 0.66, "density_g_per_cm3": 9.21, "volume_Å3_per_atom": 13.6, "magnetic_order": "none", "dimensions_of_bonding": 3, "is_polar": false, "nearest_neighbours_Å": {"Cu–Zn": 2.59, "Zn–Zn": 2.59, "Pd–Zn": 2.62}, "neighbours": {"Pd": "9 Zn (8 at 2.62 and 1 at 2.91 Å), 1 Cu at 2.92 Å and 4 Pd at 3.06 Å", "Cu": "8 Zn at 2.59 Å and 2 Pd at 2.92 Å", "Zn1": "8 Zn at 2.59 Å and 2 Pd at 2.91 Å", "Zn2": "2 Cu at 2.59 Å, 8 Zn at 2.59 to 3.06 Å and 4 Pd at 2.62 Å"}, "lowest_mixture_of_other_formulas": [{"formula": "PdZn3", "space_group": "I4/mmm", "share_of_atoms": 0.35, "formation_energy_eV_per_atom": -0.376, "structure_is_from": "the Materials Project"}, {"formula": "Cu5Zn8", "space_group": "I-43m", "share_of_atoms": 0.325, "formation_energy_eV_per_atom": -0.126, "structure_is_from": "the Materials Project"}, {"formula": "PdZn", "space_group": "P4/mmm", "share_of_atoms": 0.325, "formation_energy_eV_per_atom": -0.596, "structure_is_from": "the Materials Project"}], "energy_above_that_mixture_meV_per_atom": 53}, "notes_on_the_results": {"notes": ["DFT reaches this structure both by itself and after a learned potential has taken the relaxation's first steps. No distortion of lower symmetry was looked for, except any that an order of spins or orbitals brings, so the crystal may be unstable against one.", "No lower state came from starting with parallel spins."]}, "run_times": {"relaxation_and_ground_state": ["The learned potential PET-MAD, first guess at the structure, which DFT may not use (8 atoms): 13 s on 4 vCPUs (AMD EPYC).", "r²SCAN single point, 6 runs (8 atoms): from 7 s (288 k-points, light settings) to 14 s (864 k-points) on 4 vCPUs (AMD EPYC), summing to 58 s.", "r²SCAN relaxation, 3 runs (8 atoms): from 11 s (147 k-points, 5 steps) to 21 s (400 k-points, 7 steps) on 4 vCPUs (AMD EPYC), summing to 51 s.", "r²SCAN relaxation (8 atoms, 864 k-points, 6 steps): 9 s on 16 vCPUs (AMD EPYC).", "r²SCAN single point with band energies (8 atoms, 400 k-points, bands at 184 k-points): 19 s on 4 vCPUs (AMD EPYC).", "Together these used 12 vCPU-minutes."]}}